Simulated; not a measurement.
{"formula": "RaSrBr4", "space_group": "R-3m", "property": "band gap", "method": {"name": "HSE06, without phonons or spin–orbit coupling, but for the values that name the coupling", "program": "dft"}, "notes": ["The change that spin–orbit coupling makes to the gap is from HSE06 made self-consistent with it.", "Coordinates of k are in the reciprocal axes of the conventional cell.", "The remaining notes are on the crystal's structure and ground state.", "Nearly all the compounds of Ra from which the hull is built are copies of like elements' compounds, so a missing competing phase is likelier than usual."], "structure": {"cell": {"a": 5.391, "c": 26.189}, "sites": [["Ra", "3a", 0, 0, 0], ["Sr", "3b", 0, 0, 0.5], ["Br", "6c", 0, 0, 0.1302], ["Br", "6c", 0, 0, 0.3802]], "relaxed_in": "r²SCAN+rVV10", "starting_structure": "a guess, made by putting other elements into another crystal's structure, with its cell estimated from like compounds, by learned potentials and a fit to DFT's volumes"}, "values": {"band_gap_eV": 5.3, "gap_type": "indirect", "valence_top_at": "zone-boundary point k = (0, 0.5, 1)", "conduction_bottom_at": "Γ", "least_direct_gap_eV": 5.64, "least_direct_gap_at": "Γ", "band_gap_with_spin_orbit_eV": 5.28, "least_direct_gap_with_spin_orbit_eV": 5.45}, "ground_state": {"method": "r²SCAN+rVV10", "program": "dft", "energy_above_hull_meV_per_atom": 36, "band_gap_eV": 4.66, "band_gap_with_spin_orbit_eV": 4.65, "magnetic_order": "none"}, "notes_on_the_results": {"on_the_method": {"known_error": "In our tests on ten ionic halides to which it gave 4 to 6 eV, HSE06 was 1.1 to 2.6 eV narrower than the measured band gap."}}, "run_times": {"this_property": ["HSE06 single point with band energies, 2 runs (6 atoms): 9 s (25 k-points, bands at 1 k-point) and 16 s (36 k-points, bands at 2 k-points) on 16 vCPUs (Intel Xeon).", "HSE06+SOC single point with band energies (6 atoms, 25 k-points, bands at 1 k-point): 3.3 min on 32 vCPUs (AMD EPYC).", "Together these used 1.9 vCPU-hours."]}}